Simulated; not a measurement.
{"formula": "BaNi4O8", "space_group": "R-3m", "property": "a calculation that gave no result", "of": {"calculation": "a core-hole calculation", "settings": {"element": "Ni", "functional": "r2scan+u"}}, "method": {"name": "a core-hole calculation in r²SCAN+U, for the crystal as relaxed in r²SCAN+U (U = 2.4 eV on Ni)", "program": "dft"}, "notes": ["The remaining notes are on the crystal's structure and ground state.", "In our tests on oxides of divalent Mn or Ni, the gap in r²SCAN with a U was mostly too narrow, by up to 1.8 eV.", "r²SCAN+U can choose the wrong magnetic order, or give one to a crystal that really has none."], "structure": {"cell": {"a": 5.674, "c": 19.099}, "sites": [["Ba", "3a", 0, 0, 0], ["Ni", "3b", 0, 0, 0.5], ["Ni", "9d", 0.5, 0, 0.5], ["O", "6c", 0, 0, 0.2168], ["O", "18h", 0.1565, 0.8435, 0.1151]], "relaxed_in": "r²SCAN+U (U = 2.4 eV on Ni)", "starting_structure": "a calculated one from the Materials Project"}, "ground_state": {"method": "r²SCAN+U", "program": "dft", "energy_above_hull_meV_per_atom": 48, "magnetic_order": "antiferromagnetic"}, "notes_on_the_results": {"notes": ["The DFT code gave no binding energy, since with the hole the supercell's moments or occupations changed by more than it allows for a hole."]}, "run_times": {"this_calculation": ["r²SCAN+U single point (26 atoms, 24 k-points, spin-polarised): 24 s on 4 vCPUs (AMD EPYC).", "PBEsol+U DFPT permittivity and Born charges with their ground state (26 atoms, 98 k-points, 128-point k-mesh for the field's response in a reduced basis, spin-polarised): 11 min on 32 vCPUs (AMD EPYC).", "pydefect, image-charge correction: 1 s on 4 vCPUs (Intel Xeon).", "r²SCAN+U ΔSCF core-level binding energy from a ground state and a core-hole run (78 atoms, 8 k-points, spin-polarised): 4.5 min on 16 vCPUs (AMD EPYC).", "r²SCAN+U ΔSCF core-level binding energy from a ground state and a core-hole run, with its final state rejected (78 atoms, 8 k-points, spin-polarised): 6.1 min on 16 vCPUs (AMD EPYC).", "Together these used 8.9 vCPU-hours."]}}